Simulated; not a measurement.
{"material": "amorphous Sn₇₇Zr₂₃ oxide", "nominal_atomic_percent": {"O": 66.67, "Sn": 25.67, "Zr": 7.67}, "how_its_cells_were_made": "The learned potential PET-MAD-S 1.6 cooled 6 melts of about 102 atoms (starting temperature 3400 to 3700 K) at 75 to 230 K/ps, with its pressure corrected to DFT's, to 45% of their starting temperature, and then to 300 K in a few ps. VASP, in r²SCAN+rVV10 without spin, then relaxed each glass's atoms and volume at 0 K. Springs kept the hot anions from pairing. So fast a quench leaves more disorder than a real glass has, and the composition may really crystallise or unmix.", "cell": "Number 3 of 6. One cell's values scatter about the glass's.", "atoms_in_the_cell": {"O": 66, "Sn": 26, "Zr": 7}, "structure": {"method": "A learned potential's quench, last relaxed in r²SCAN+rVV10 by our DFT code.", "cubic_cell_side_angstrom": 10.774, "positions_angstrom": {"O": [[5.94, 2.88, 0.88], [2.78, 8.45, 9.55], [6.56, 5.57, 10.67], [4.18, 0.16, 4.04], [1.39, 3.25, 4.7], [4.74, 7.58, 0.58], [7.03, 3.91, 6.6], [9.98, 8.45, 5.79], [10.7, 9.76, 9.89], [0.53, 3.14, 10.6], [4.36, 4.87, 3.71], [6.96, 0.21, 1.15], [10.23, 6.61, 8.65], [9.12, 9.8, 1.91], [2.43, 1.9, 0.78], [4.86, 7.27, 6.14], [9.3, 5.83, 5.92], [3.19, 1.88, 6.29], [5.41, 9.83, 6.07], [7.16, 6.39, 8.09], [1.1, 6.02, 4.68], [1.0, 7.66, 0.67], [1.79, 10.3, 1.2], [6.72, 9.88, 3.73], [9.32, 0.31, 4.18], [8.43, 3.05, 1.45], [3.11, 3.38, 9.11], [3.16, 10.4, 7.48], [9.41, 0.92, 0.22], [0.89, 4.4, 7.46], [9.86, 2.67, 6.04], [8.98, 3.75, 8.74], [1.72, 0.59, 3.81], [9.8, 6.12, 2.48], [2.88, 7.28, 2.4], [7.1, 1.78, 3.39], [6.86, 1.06, 6.56], [4.33, 10.06, 1.44], [0.81, 8.8, 7.64], [1.28, 4.73, 1.92], [0.58, 8.42, 3.6], [5.54, 8.75, 8.57], [9.49, 5.01, 0.15], [6.75, 6.13, 5.12], [4.52, 6.19, 8.5], [2.23, 6.91, 7.27], [0.77, 0.36, 6.08], [3.77, 2.56, 2.86], [9.5, 4.09, 3.9], [8.54, 8.79, 8.64], [4.31, 0.76, 9.65], [6.86, 2.61, 9.18], [6.77, 5.04, 2.6], [7.11, 10.72, 9.49], [1.21, 1.07, 8.9], [10.55, 1.99, 2.49], [7.2, 8.36, 0.35], [8.98, 0.51, 7.71], [3.87, 4.53, 6.47], [5.35, 2.71, 4.84], [1.68, 5.53, 9.79], [5.43, 7.74, 3.07], [4.03, 4.85, 0.8], [8.05, 7.75, 3.69], [7.58, 8.55, 6.3], [2.77, 8.79, 5.49]], "Sn": [[0.1, 1.58, 4.55], [8.62, 1.09, 2.2], [6.19, 8.16, 4.9], [8.27, 5.75, 3.88], [5.77, 3.3, 2.87], [0.94, 6.7, 2.55], [3.12, 1.5, 8.3], [4.61, 6.14, 2.17], [5.97, 0.73, 4.8], [2.92, 8.62, 0.79], [10.13, 4.04, 1.88], [10.63, 4.64, 9.29], [10.77, 4.49, 5.59], [2.75, 0.01, 5.5], [10.77, 10.57, 7.83], [1.1, 7.78, 5.69], [2.78, 5.13, 8.06], [5.99, 1.3, 10.43], [8.82, 7.28, 7.28], [9.48, 9.1, 3.8], [2.42, 3.89, 0.36], [3.1, 0.74, 2.33], [3.43, 3.4, 4.82], [6.0, 7.16, 9.73], [0.86, 7.83, 9.43], [6.14, 9.2, 1.86]], "Zr": [[5.79, 5.44, 6.77], [7.01, 10.02, 7.59], [3.81, 8.4, 7.48], [0.65, 0.93, 0.12], [8.61, 9.78, 10.51], [7.64, 4.0, 10.54], [8.15, 2.52, 7.33]]}}, "density": {"method": "The volume that VASP's r²SCAN+rVV10 gave after the learned potential's quench.", "known_error": "It was 4% from the measured density (root mean square) in 45 oxide glasses and dense films.", "g_per_cm3": 6.35}, "thermal_conductivity": {"method": "Calculated by the harmonic theory of Allen and Feldman, in r²SCAN+rVV10 without spin, by our plane-wave PAW DFT code. That relaxed the cell's atoms again at its volume, to 0.003 eV/Å, and found its force constants by perturbation theory, at 500 eV and Γ. They were interpolated to 4×4×4 wavevectors, with the long-ranged forces of the Born charges. A mode's diffusivity sums its couplings to the others by the heat flux, and we gave that sum's delta function a Gaussian's standard deviation of 1.1 meV, which is four spacings of the lower half of the modes. The modes have Bose–Einstein statistics, and the structure is frozen at every temperature. Anharmonicity, the long free paths of sound waves, any electrons' heat and a film's interfaces are left out.", "known_error": "It usually reads low, and it failed its check on films. For about 55 bulk oxide glasses at room temperature, it gave a median 0.8 of the measured value, and 0.65 to 1.1 for eight in ten. About a quarter of those were measured as diffusivities, which we multiplied by our own heat capacities. For 19 oxide and nitride films the median was 0.8 too, but that range was 0.5 to 1.6, and it predicted the changes between one laboratory's films no better than assuming none. In–Zn and In–Ga–Zn oxides read 0.45 to 0.75, and no oxide of Hf or Zr could be checked. Other temperatures are nearly unchecked, and the cold values can be much lower still, as Si₃N₄'s was at 100 K.", "at_300_k_w_per_m_k": 0.898, "along_x_y_and_z_at_300_k_w_per_m_k": [0.857, 0.918, 0.92], "by_temperature_w_per_m_k": {"100 K": 0.459, "150 K": 0.628, "200 K": 0.75, "250 K": 0.837, "300 K": 0.898, "400 K": 0.974, "500 K": 1.02, "600 K": 1.04}}, "dielectric_response": {"method": "Perturbation theory in r²SCAN+rVV10 by our DFT code, on a shifted 2×2×2 mesh, with the ions' part from the harmonic modes at Γ. One soft mode can dominate that part in a cell.", "known_error": "These weren't themselves checked against measurements. In 356 oxide cells both constants were a median 2% above those of a method in VASP, whose static constant erred by about 25% against measured oxides. That one was 1.6 to 1.8 times too high for five of nine films with much La or Zr, and only 0.4 to 0.6 of the four highest measured constants, those of Nb₂O₅, SrTa₂O₆, LaLuO₃ and a bismuth borate.", "electronic_dielectric_constant": 4.32, "static_dielectric_constant": 15.1, "mean_born_charges_e": {"O": -2.18, "Sn": 4.19, "Zr": 4.97}}, "notes_on_the_results": {"remarks": ["2 of the 6 melts showed Bragg peaks at first, and ended amorphous only when cooled again, faster."]}, "run_times": ["r²SCAN+rVV10 relaxation, perturbation theory with a field and Allen–Feldman sums in our DFT code (99 atoms): 594 s on 16 vCPUs (Intel Xeon)."]}